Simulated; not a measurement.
{"formula": "Mg6PdIn2", "space_group": "P-62m", "property": "optical response and colour of a metal", "method": {"name": "r²SCAN", "program": "dft", "known_error": "In our tests on 21 metals, its reflectance near 633 nm missed the measured one by 4 percentage points in the median, but by 19 to 28 in copper, TiN and AuAl₂, and in an earlier test by 38 in VN."}, "notes": ["The spectrum is that of independent particles, without local fields or spin–orbit coupling. The free electrons' damping isn't calculated, but taken as 0.1 eV. The transitions between bands are smeared by 0.1 eV, and their lifetimes, which would smooth peaks and dips, are left out.", "A reflectance is a flat surface's at normal incidence, and the colour is that of its mirror reflection in daylight. They and ε are means over polarisations. The film is free-standing and has that mean ε, and the sunlight is AM1.5G. The sphere is far smaller than the wavelength, and a value for a range is a mean over photon energy.", "The lowest plasmon is taken as the first energy at which ε₁ rises through zero with an ε₂ under 2, or under 5 if that zero is sharp. The strongest peak of energy loss can lie far higher. Over 8 eV ε₁ often grazes zero, so the plasmon can be many eV wide, and another zero could have counted. Its energy hasn't been tested against measurement."], "structure": {"cell": {"a": 8.068, "c": 3.365}, "sites": [["Mg", "3f", 0.3654, 0, 0], ["Mg", "3g", 0.741, 0, 0.5], ["Pd", "1a", 0, 0, 0], ["In", "2d", "1/3", "2/3", 0.5]], "relaxed_in": "r²SCAN", "starting_structure": "a calculated one from the Open Quantum Materials Database"}, "values": {"unscreened_plasma_energy_of_free_electrons_eV": 5.51, "least_unscreened_plasma_energy_over_polarisations_eV": 5.26, "polarisation_of_plasmon_and_onset": "along c", "lowest_plasmon_eV": 11.32, "interband_onset_eV": null, "reflectance_percent": {"450 nm": 78, "550 nm": 77, "633 nm": 80, "650 nm": 81}, "permittivity_at_633_nm": {"ε1": -25, "ε2": 22}, "interband_ε2": {"0.5 eV": 111, "0.75 eV": 84, "1 eV": 53, "1.25 eV": 29, "1.5 eV": 39, "2 eV": 20, "3 eV": 7.8, "5 eV": 2.2}, "plasmonic_quality_−ε1/ε2_at_633_nm": 1.1, "colour_CIELAB": {"L*": 91, "a*": 2, "b*": 0, "C*": 2}, "sunlight_absorbed_by_an_opaque_piece_percent": 22, "daylight_through_a_10_nm_film_percent": 18, "width_of_hyperbolic_range_eV": 0.0, "absorption_of_a_small_sphere_in_water_um2_per_um3": {"400 to 700 nm": 9.6, "700 to 1350 nm": 2.7}, "mean_interband_ε2_from_800_to_2500_nm": 59}, "ground_state": {"method": "r²SCAN", "program": "dft", "energy_above_hull_meV_per_atom": 0, "magnetic_order": "none"}, "notes_on_the_results": {"notes": ["The free electrons' plasma energy is 5.51 eV (5.3 across c and 6.0 along c). The plasmon is given for light polarised along c, where the crystal conducts best. With the transitions between bands, the lowest plasmon lies at 11.32 eV, where that polarisation's ε₁ rises through zero and ε₂, with the free electrons' part, is 0.45.", "Up to 8 eV, the mean ε₂ of the transitions between bands has a local peak of 45 at 1.6 eV. For light polarised along c, the ε₂ of the transitions between bands is already over 1 at 0.3 eV, the lowest energy that is looked at, so no onset is given. A clear window, in which it stays under 1 just above the plasmon, is looked for only where the plasmon lies under 5 eV.", "At 633 nm, by axis, ε is −24 + 28i across c and −26 + 9.3i along c. Depending on the polarisation, it reflects 77% across c and 88% along c, a contrast of 11 points.", "The absorption of a small sphere of it in water has no strong, clear peak between 0.5 and 5 eV, but rises to 202 μm² per μm³ by 5 eV. The sphere's plasmon needs ε₁ near −3.5 and a small ε₂.", "From 1.29 eV to 1.56 eV, ε₁ is negative for one polarisation and positive for another. But to count as hyperbolic it has to be larger in size than ε₂ in both, and no such range is 0.05 eV wide. Within that stretch it comes nearest at 1.44 eV, where ε is 10 + 40i across c and −54 + 25i along c."]}, "run_times": {"this_property": ["r²SCAN single point with independent-particle optics (9 atoms, 468 k-points, 60 empty bands, k·p interpolation between the k-points): 11 min on 4 vCPUs (AMD EPYC)."]}}